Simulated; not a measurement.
{"formula": "Bi4Ti3O12", "space_group": "C2/m", "property": "electric field gradients and quadrupole couplings", "method": {"name": "r²SCAN", "program": "dft", "known_error": "In our tests on 74 crystals, 83 quadrupole couplings of various elements lay typically 10% from the measured ones, and within 25% four times in five, though small ones can be far off."}, "notes": ["The gradients are for atoms at rest. Vzz is the tensor's principal value of largest size. A coupling is the size of eQVzz/h, for the isotope's tabulated quadrupole moment Q (Stone, IAEA, INDC(NDS)-0833, 2021, and for Bi arXiv:2503.19488). A site's number counts its element's sites in the structure's order. The gradients are calculated with harder PAW data than usual, which can change the gradients at elements other than Bi by about a tenth.", "Spin–orbit coupling is left out, which can move the gradients at and beside Bi. In our tests it moved some heavy elements' by next to nothing, and Bi's in Bi₂Se₃ by over half.", "The remaining notes are on the crystal's structure and ground state.", "With spin–orbit coupling a gap in r²SCAN is usually too narrow, so it needn't be nearer the real one than the gap without."], "caution": "Some of these results are doubtful; see the notes after them.", "structure": {"cell": {"a": 5.486, "b": 5.403, "c": 16.711, "beta": 96.93}, "sites": [["Bi", "4i", 0.2517, 0, 0.5765], ["Bi", "4i", 0.3687, 0, 0.8666], ["Ti", "2a", 0, 0, 0], ["Ti", "4i", 0.116, 0, 0.257], ["O", "4e", 0.25, 0.25, 0], ["O", "4h", 0, 0.25, 0.5], ["O", "4i", 0.0231, 0, 0.1193], ["O", "4i", 0.1422, 0, 0.3635], ["O", "8j", 0.1713, 0.2401, 0.7665]], "relaxed_in": "r²SCAN", "starting_structure": "a calculated one from the Alexandria database"}, "values": {"sites": {"Bi1": {"Vzz_1e21_V_per_m2": -40.8, "asymmetry": 0.09, "Vzz_axis": "at 38° to its shortest bond (to O)", "isotope": "209Bi", "quadrupole_coupling_size_MHz": 416, "highest_NQR_line_MHz": 69.3}, "Bi2": {"Vzz_1e21_V_per_m2": -52.6, "asymmetry": 0.17, "Vzz_axis": "at 26° to its shortest bond (to O)", "isotope": "209Bi", "quadrupole_coupling_size_MHz": 537, "highest_NQR_line_MHz": 89.3}, "Ti1": {"Vzz_1e21_V_per_m2": 3.34, "asymmetry": 0.1, "isotope": "49Ti", "quadrupole_coupling_size_MHz": 20.0, "highest_NQR_line_MHz": 4.28}, "Ti2": {"Vzz_1e21_V_per_m2": 2.21, "asymmetry": 0.62, "isotope": "49Ti", "quadrupole_coupling_size_MHz": 13.2, "highest_NQR_line_MHz": 2.71}, "O1": {"Vzz_1e21_V_per_m2": 2.63, "asymmetry": 0.98, "isotope": "17O", "quadrupole_coupling_size_MHz": 1.63, "highest_NQR_line_MHz": 0.432}, "O2": {"Vzz_1e21_V_per_m2": 2.69, "asymmetry": 0.67, "isotope": "17O", "quadrupole_coupling_size_MHz": 1.67, "highest_NQR_line_MHz": 0.466}, "O3": {"Vzz_1e21_V_per_m2": 3.42, "asymmetry": 0.05, "isotope": "17O", "quadrupole_coupling_size_MHz": 2.12, "highest_NQR_line_MHz": 0.635}, "O4": {"Vzz_1e21_V_per_m2": -2.92, "asymmetry": 0.45, "isotope": "17O", "quadrupole_coupling_size_MHz": 1.81, "highest_NQR_line_MHz": 0.522}, "O5": {"Vzz_1e21_V_per_m2": -3.01, "asymmetry": 0.4, "isotope": "17O", "quadrupole_coupling_size_MHz": 1.86, "highest_NQR_line_MHz": 0.542}}}, "ground_state": {"method": "r²SCAN", "program": "dft", "energy_above_hull_meV_per_atom": 30, "magnetic_order": "none"}, "notes_on_the_results": {"notes": ["By Löwdin's projections, Bi1's p orbital along the axis of Vzz holds 0.61 electrons, and the two across it 0.50 each on average; Bi2's p orbital along the axis of Vzz holds 0.60 electrons, and the two across it 0.49 each on average. These counts move charge from anions to cations, so they compare only between sites with like neighbours, and to about 0.03 electron. In our tests an imbalance of under 0.2 electron followed the gradient poorly.", "Where the asymmetry is near 1, Vzz's sign and axis say little.", "The remaining notes are on the crystal's structure and ground state.", "The crystal lies 30 meV per atom above another structure of this formula, one from the Materials Project in space group Pc.", "Without spin–orbit coupling, a wide gap in r²SCAN of an oxide of Bi is typically within about 10% of the measured edge of absorption."]}, "run_times": {"this_property": ["r²SCAN single point with electric field gradients (19 atoms, 192 k-points, 800 eV cutoff): 33 s on 16 vCPUs (AMD EPYC).", "r²SCAN single point (19 atoms, 192 k-points): 13 s on 16 vCPUs (AMD EPYC).", "Together these used 12 vCPU-minutes."]}}